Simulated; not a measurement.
{"formula": "CaBi2B4O10", "space_group": "P-1", "property": "Seebeck coefficient against doping and temperature", "of": {"carriers": "electrons"}, "method": {"name": "Boltzmann equation at a constant relaxation time, on HSE06's bands with spin–orbit coupling, as our own script fitted them to its levels and r²SCAN's", "program": "The DFT code and BoltzTraP2 26.3.1", "known_error": "In our only tests with gaps over 1 eV in r²SCAN, on three oxides and TiCoSb, whose gaps reach 2.2 eV, it fell short of all 14 measured coefficients, typically by a third. Our checks add no k-points between the lines that a note describes, so a value can occasionally be off by several times what they show, above all where many bands cross near an edge, as in a supercell."}, "notes": ["Each mass is that of one parabolic band with as many electrons and the same conductivity or Seebeck coefficient.", "The values without an axis are for grains of all orientations side by side. In so low a symmetry the axes are the conductivity's principal ones, which are found anew at each doping and temperature.", "While one sign of carrier conducts, the coefficient depends on how the relaxation time changes with energy, and not on its length. The second set of values has scattering in proportion to the density of states, which in doped crystals missed measurements by more, nearly always falling short, and sometimes had the wrong sign.", "The highest power factor is sought among the dopings of 10¹⁷ to 10²¹ per cm³ that give the coefficient the carriers' own sign, and leave the Fermi level within 0.5 eV of the gap.", "Doping only moves the Fermi level in the static crystal's bands, which is crude at 10²¹ per cm³. Phonon drag and polarons are left out, and whether the crystal can be so doped or so heated isn't calculated.", "The remaining notes are on the crystal's structure and ground state.", "With spin–orbit coupling a gap in r²SCAN is usually too narrow, so it needn't be nearer the real one than the gap without."], "structure": {"cell": {"a": 6.651, "b": 6.867, "c": 9.566, "alpha": 93.68, "beta": 108.69, "gamma": 100.78}, "sites": [["Ca", "2i", 0.0331, 0.3754, 0.1727], ["Bi", "2i", 0.2613, 0.8694, 0.3286], ["Bi", "2i", 0.3059, 0.4689, 0.6002], ["B", "2i", 0.1473, 0.8826, 0.6331], ["B", "2i", 0.204, 0.1786, 0.8309], ["B", "2i", 0.3891, 0.6998, 0.0627], ["B", "2i", 0.4063, 0.2561, 0.1055], ["O", "2i", 0.0652, 0.3056, 0.7518], ["O", "2i", 0.0728, 0.6775, 0.6074], ["O", "2i", 0.1112, 0.9684, 0.7577], ["O", "2i", 0.1967, 0.6522, 0.0814], ["O", "2i", 0.2181, 0.1856, 0.989], ["O", "2i", 0.2453, 0.988, 0.5479], ["O", "2i", 0.3524, 0.6112, 0.4114], ["O", "2i", 0.3945, 0.6946, 0.918], ["O", "2i", 0.4044, 0.2911, 0.2456], ["O", "2i", 0.4214, 0.2443, 0.8199]], "relaxed_in": "r²SCAN", "starting_structure": "a guess, made by putting other elements into another crystal's structure, and relaxing or resizing it with learned potentials"}, "values": {"net_doping_per_cm3": [1e+18, 1e+19, 1e+20, 1e+21], "seebeck_coefficient_microvolt_per_K": {"300 K": [-650, -452, -257, -76], "600 K": [-705, -506, -308, -104], "900 K": [-727, -529, -330, -125]}, "seebeck_coefficient_with_scattering_by_density_of_states_microvolt_per_K": {"300 K": [-599, -401, -208, -45], "600 K": [-673, -475, -277, -83], "900 K": [-708, -509, -311, -111]}, "seebeck_coefficient_by_axis_microvolt_per_K": {"best conducting": {"300 K": [-657, -459, -264, -81], "600 K": [-709, -511, -312, -108], "900 K": [-730, -531, -332, -127]}, "second": {"300 K": [-656, -458, -263, -79], "600 K": [-707, -508, -310, -103], "900 K": [-728, -530, -331, -124]}, "third": {"300 K": [-600, -401, -202, 1], "600 K": [-656, -458, -259, -58], "900 K": [-695, -497, -298, -102]}}, "conductivity_over_relaxation_time_1e18_per_ohm_m_s": {"300 K": [0.0066, 0.066, 0.63, 4.7], "600 K": [0.0042, 0.042, 0.41, 3.2], "900 K": [0.003, 0.03, 0.29, 2.3]}, "conductivity_over_relaxation_time_by_axis_1e18_per_ohm_m_s": {"best conducting": {"300 K": [0.013, 0.13, 1.3, 10], "600 K": [0.0088, 0.088, 0.86, 6.8], "900 K": [0.0063, 0.063, 0.62, 5.0]}, "second": {"300 K": [0.0043, 0.043, 0.42, 3.3], "600 K": [0.0029, 0.029, 0.28, 2.2], "900 K": [0.002, 0.02, 0.2, 1.6]}, "third": {"300 K": [0.0023, 0.023, 0.21, 0.73], "600 K": [0.00097, 0.0096, 0.09, 0.49], "900 K": [0.00056, 0.0056, 0.054, 0.36]}}, "fermi_level_above_the_conduction_band_bottom_eV": {"300 K": [-0.14, -0.08, -0.02, 0.07], "600 K": [-0.33, -0.22, -0.09, 0.05], "900 K": [-0.55, -0.37, -0.19, 0.01]}, "conductivity_mass_in_electron_masses": {"300 K": [4.3, 4.3, 4.4, 6.1], "600 K": [6.7, 6.7, 6.9, 8.9], "900 K": [9.5, 9.5, 9.7, 12]}, "seebeck_mass_in_electron_masses": {"300 K": [3.4, 3.4, 3.3, 2.6], "600 K": [2.6, 2.6, 2.5, 1.9], "900 K": [2.0, 2.0, 2.0, 1.6]}, "highest_power_factor_over_relaxation_time_1e10_W_per_m_K2_s": {"300 K": 5.0, "600 K": 5.3, "900 K": 4.7}, "doping_at_that_power_factor_per_cm3": {"300 K": 3e+20, "600 K": 4e+20, "900 K": 4e+20}, "seebeck_coefficient_at_that_power_factor_microvolt_per_K": {"300 K": -176, "600 K": -198, "900 K": -198}, "gap_of_these_bands_eV": 4.22}, "ground_state": {"method": "r²SCAN", "program": "dft", "energy_above_hull_meV_per_atom": 0, "magnetic_order": "none"}, "notes_on_the_results": {"notes": ["The bands are r²SCAN's, corrected by a fit to HSE06's own levels at 37 k-points. Near the edges the fit misses a point that is left out of it by about 2 meV, on average.", "The bands have a gap of 4.22 eV, against a gap of 3.47 eV in r²SCAN with spin–orbit coupling.", "Within 0.3 eV of their bottom, the conduction bands have minima at the zone-boundary point k = (0.5, 0, 0) (one valley). Here k is in the reciprocal axes of the conventional cell. Valleys with a barrier of under 15 meV between them count as one. Where two bands cross, the interpolation can make the crossing look like a valley.", "The sums count the calculated bands' states within 1.2 eV of the band edges, with BoltzTraP2's limit on the Fermi function's argument (fd._FD_XMAX) set to 60. For the second set, our script finds the mean squared velocity at each energy in bins of 0.005 meV, on up to eight randomly shifted k-meshes.", "BoltzTraP2 interpolated the bands from 587 k-points that symmetry leaves distinct, and misses further points near the edges by about 1 meV. The crystal's lattice planes lie up to 9.0 Å apart, so each k-point near a band edge was put on a line of 16 across the zone, at right angles to those planes. As a check, the sums were repeated with lines of half as many, and with a Fourier series that is smoother from one line to the next, each time with other random shifts. That changes the given tables of Seebeck coefficients and conductivities by 1% or less, with a coefficient's size taken as at least 86 μV/K and at most 500.", "The remaining notes are on the crystal's structure and ground state.", "Without spin–orbit coupling, a wide gap in r²SCAN of an oxide of Bi is typically within about 10% of the measured edge of absorption."]}, "run_times": {"this_property": ["r²SCAN+SOC single point with band energies, 6 runs (34 atoms, 24 k-points): from 18 s (bands at 7 k-points) to 92 s (bands at 47 k-points) on 16 vCPUs, summing to 6.3 min.", "Gaussian-process model of a hybrid's correction to the bands, 3 runs: 1 to 2 s each on 4 vCPUs (AMD EPYC), summing to 4 s.", "HSE06+SOC single point with band energies, 5 runs (34 atoms, 12 k-points, bands at 6 k-points, light settings): 2.1 to 3.1 min each on 32 vCPUs (Intel Xeon), summing to 13 min.", "r²SCAN+SOC single point with band energies, 6 runs (34 atoms, 24 k-points): from 1.7 min (bands at 70 k-points) to 3.0 min (bands at 69 k-points) on 16 vCPUs (Intel Xeon), summing to 15 min.", "BoltzTraP2, band interpolation and Boltzmann transport, 3 runs (34 atoms, 10 bands): from 8 s (295 irreducible k-points) to 13 s (587 irreducible k-points) on 4 vCPUs (AMD EPYC), summing to 33 s.", "BoltzTraP2, band interpolation and search for valleys (34 atoms, 10 bands, 175 irreducible k-points): 2 s on 4 vCPUs (AMD EPYC).", "Together these used 12 vCPU-hours."]}}